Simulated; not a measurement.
{"formula": "CsMnO4", "space_group": "Pnma", "property": "shifts of the vibrations at Γ with pressure", "method": {"name": "harmonic modes at Γ, from force constants by perturbation theory in r²SCAN, in cells with 2% less and more volume, with the shape and atoms relaxed", "program": "The DFT code, with our own scripts for the modes and their slopes", "known_error": "In our tests on 14 insulators without moments, half of 62 measured slopes, all under 10 cm⁻¹ per GPa, were met within 0.4, and nine in ten within 1.1."}, "notes": ["A Grüneisen parameter is −d ln ν/d ln V, and a slope is that times the frequency over the bulk modulus, both at zero pressure and 0 K.", "Under 50 cm⁻¹ neither a Grüneisen parameter nor a slope counts as a value, since a small error in the forces can change them much.", "In our tests, two codes' Grüneisen parameters differed by up to 0.15 for lines above 170 cm⁻¹, and mostly by up to 0.4 for those from 90 to 150, and none under 90 was compared. For a line near 90 cm⁻¹ that pressure softens fast, they were −5.9 and −4.4.", "Polar modes are taken at their transverse frequencies.", "The remaining notes are on the crystal's structure and ground state.", "The gap in r²SCAN is typically 20 to 30% too narrow, by our tests."], "values": {"highest_mode_slope_cm-1_per_GPa": 2.9, "highest_mode_gruneisen_parameter": 0.05, "least_gruneisen_parameter_of_modes_from_50_cm-1": -0.01, "modes": [{"frequency_cm-1": 22, "symmetry": "Ag", "allowed_in": "Raman", "gruneisen_parameter": null, "slope_cm-1_per_GPa": null, "kinetic_energy_and_motion": "O 50%, Cs 28%, Mn 22%"}, {"frequency_cm-1": 39, "symmetry": "B1g", "allowed_in": "Raman", "gruneisen_parameter": null, "slope_cm-1_per_GPa": null, "kinetic_energy_and_motion": "Cs 66%, O 17%, Mn 16%"}, {"frequency_cm-1": 40, "symmetry": "Au", "allowed_in": "neither Raman nor infrared", "gruneisen_parameter": null, "slope_cm-1_per_GPa": null, "kinetic_energy_and_motion": "O 47%, Mn 28%, Cs 25%; shifts MnO₄ groups"}, {"frequency_cm-1": 42, "symmetry": "B2g", "allowed_in": "Raman", "gruneisen_parameter": null, "slope_cm-1_per_GPa": null, "kinetic_energy_and_motion": "Cs 51%, O 27%, Mn 23%"}, {"frequency_cm-1": 42, "symmetry": "Ag", "allowed_in": "Raman", "gruneisen_parameter": null, "slope_cm-1_per_GPa": null, "kinetic_energy_and_motion": "Cs 71%, O 18%"}, {"frequency_cm-1": 44, "symmetry": "B3g", "allowed_in": "Raman", "gruneisen_parameter": null, "slope_cm-1_per_GPa": null, "kinetic_energy_and_motion": "Cs 89%"}, {"frequency_cm-1": 51, "symmetry": "B3u", "allowed_in": "infrared", "gruneisen_parameter": 2.0, "slope_cm-1_per_GPa": 6.3, "kinetic_energy_and_motion": "O 44%, Cs 42%"}, {"frequency_cm-1": 52, "symmetry": "B2u", "allowed_in": "infrared", "gruneisen_parameter": 4.5, "slope_cm-1_per_GPa": 14.3, "kinetic_energy_and_motion": "O 52%, Cs 32%, Mn 15%"}, {"frequency_cm-1": 54, "symmetry": "Au", "allowed_in": "neither Raman nor infrared", "gruneisen_parameter": 4.5, "slope_cm-1_per_GPa": 14.7, "kinetic_energy_and_motion": "Cs 72%, O 19%"}, {"frequency_cm-1": 60, "symmetry": "B3u", "allowed_in": "infrared", "gruneisen_parameter": 2.6, "slope_cm-1_per_GPa": 9.8, "kinetic_energy_and_motion": "O 51%, Mn 25%, Cs 24%"}, {"frequency_cm-1": 61, "symmetry": "B1u", "allowed_in": "infrared", "gruneisen_parameter": 1.4, "slope_cm-1_per_GPa": 5.3, "kinetic_energy_and_motion": "Cs 54%, O 33%"}, {"frequency_cm-1": 65, "symmetry": "B2g", "allowed_in": "Raman", "gruneisen_parameter": 2.6, "slope_cm-1_per_GPa": 10.6, "kinetic_energy_and_motion": "O 58%, Mn 23%, Cs 19%"}, {"frequency_cm-1": 65, "symmetry": "Ag", "allowed_in": "Raman", "gruneisen_parameter": 3.2, "slope_cm-1_per_GPa": 12.9, "kinetic_energy_and_motion": "Cs 71%, O 22%"}, {"frequency_cm-1": 67, "symmetry": "B3g", "allowed_in": "Raman", "gruneisen_parameter": 3.1, "slope_cm-1_per_GPa": 12.8, "kinetic_energy_and_motion": "O 53%, Mn 43%; shifts MnO₄ groups"}, {"frequency_cm-1": 72, "symmetry": "B1g", "allowed_in": "Raman", "gruneisen_parameter": 3.3, "slope_cm-1_per_GPa": 14.7, "kinetic_energy_and_motion": "O 43%, Cs 30%, Mn 27%; shifts MnO₄ groups"}, {"frequency_cm-1": 74, "symmetry": "B1u", "allowed_in": "infrared", "gruneisen_parameter": 2.4, "slope_cm-1_per_GPa": 10.7, "kinetic_energy_and_motion": "Cs 43%, O 39%, Mn 18%"}, {"frequency_cm-1": 78, "symmetry": "B3u", "allowed_in": "infrared", "gruneisen_parameter": 2.3, "slope_cm-1_per_GPa": 11.2, "kinetic_energy_and_motion": "Cs 56%, O 25%, Mn 19%"}, {"frequency_cm-1": 80, "symmetry": "Ag", "allowed_in": "Raman", "gruneisen_parameter": 3.2, "slope_cm-1_per_GPa": 15.5, "kinetic_energy_and_motion": "O 54%, Mn 37%; shifts MnO₄ groups"}, {"frequency_cm-1": 84, "symmetry": "B2g", "allowed_in": "Raman", "gruneisen_parameter": 1.8, "slope_cm-1_per_GPa": 9.5, "kinetic_energy_and_motion": "Cs 95%"}, {"frequency_cm-1": 85, "symmetry": "B2g", "allowed_in": "Raman", "gruneisen_parameter": 3.0, "slope_cm-1_per_GPa": 15.8, "kinetic_energy_and_motion": "O 37%, Cs 32%, Mn 32%; shifts MnO₄ groups"}, {"frequency_cm-1": 87, "symmetry": "B1u", "allowed_in": "infrared", "gruneisen_parameter": 2.8, "slope_cm-1_per_GPa": 15.1, "kinetic_energy_and_motion": "Cs 49%, O 27%, Mn 23%"}, {"frequency_cm-1": 102, "symmetry": "Au", "allowed_in": "neither Raman nor infrared", "gruneisen_parameter": 2.3, "slope_cm-1_per_GPa": 14.2, "kinetic_energy_and_motion": "O 91%; turns MnO₄ groups"}, {"frequency_cm-1": 103, "symmetry": "B3g", "allowed_in": "Raman", "gruneisen_parameter": 2.8, "slope_cm-1_per_GPa": 17.7, "kinetic_energy_and_motion": "O 99%; turns MnO₄ groups"}, {"frequency_cm-1": 107, "symmetry": "B2u", "allowed_in": "infrared", "gruneisen_parameter": 2.3, "slope_cm-1_per_GPa": 14.9, "kinetic_energy_and_motion": "O 77%, Cs 15%; turns MnO₄ groups"}, {"frequency_cm-1": 109, "symmetry": "B3g", "allowed_in": "Raman", "gruneisen_parameter": 2.3, "slope_cm-1_per_GPa": 15.6, "kinetic_energy_and_motion": "O 93%; turns MnO₄ groups"}, {"frequency_cm-1": 109, "symmetry": "B1g", "allowed_in": "Raman", "gruneisen_parameter": 2.4, "slope_cm-1_per_GPa": 16.1, "kinetic_energy_and_motion": "O 94%; turns MnO₄ groups"}, {"frequency_cm-1": 112, "symmetry": "B1g", "allowed_in": "Raman", "gruneisen_parameter": 2.6, "slope_cm-1_per_GPa": 18.1, "kinetic_energy_and_motion": "O 100%; turns MnO₄ groups"}, {"frequency_cm-1": 116, "symmetry": "Au", "allowed_in": "neither Raman nor infrared", "gruneisen_parameter": 2.3, "slope_cm-1_per_GPa": 16.5, "kinetic_energy_and_motion": "O 97%; turns MnO₄ groups"}, {"frequency_cm-1": 116, "symmetry": "B2g", "allowed_in": "Raman", "gruneisen_parameter": 2.5, "slope_cm-1_per_GPa": 18.0, "kinetic_energy_and_motion": "O 79%, Mn 17%; turns MnO₄ groups"}, {"frequency_cm-1": 117, "symmetry": "Ag", "allowed_in": "Raman", "gruneisen_parameter": 2.5, "slope_cm-1_per_GPa": 18.0, "kinetic_energy_and_motion": "O 63%, Cs 20%, Mn 17%"}, {"frequency_cm-1": 117, "symmetry": "B3u", "allowed_in": "infrared", "gruneisen_parameter": 2.5, "slope_cm-1_per_GPa": 18.2, "kinetic_energy_and_motion": "O 62%, Cs 25%"}, {"frequency_cm-1": 118, "symmetry": "B1u", "allowed_in": "infrared", "gruneisen_parameter": 2.1, "slope_cm-1_per_GPa": 15.5, "kinetic_energy_and_motion": "O 82%, Mn 17%; turns MnO₄ groups"}, {"frequency_cm-1": 123, "symmetry": "B2u", "allowed_in": "infrared", "gruneisen_parameter": 2.4, "slope_cm-1_per_GPa": 17.9, "kinetic_energy_and_motion": "O 100%; turns MnO₄ groups"}, {"frequency_cm-1": 373, "symmetry": "B1u", "allowed_in": "infrared", "gruneisen_parameter": 0.05, "slope_cm-1_per_GPa": 1.2, "kinetic_energy_and_motion": "O 99%; bends MnO₄ groups"}, {"frequency_cm-1": 374, "symmetry": "B2g", "allowed_in": "Raman", "gruneisen_parameter": 0.08, "slope_cm-1_per_GPa": 1.9, "kinetic_energy_and_motion": "O 99%; bends MnO₄ groups"}, {"frequency_cm-1": 375, "symmetry": "Ag", "allowed_in": "Raman", "gruneisen_parameter": 0.1, "slope_cm-1_per_GPa": 2.3, "kinetic_energy_and_motion": "O 100%; bends MnO₄ groups"}, {"frequency_cm-1": 378, "symmetry": "B3u", "allowed_in": "infrared", "gruneisen_parameter": 0.08, "slope_cm-1_per_GPa": 2.0, "kinetic_energy_and_motion": "O 99%; bends MnO₄ groups"}, {"frequency_cm-1": 379, "symmetry": "B1g", "allowed_in": "Raman", "gruneisen_parameter": 0.14, "slope_cm-1_per_GPa": 3.4, "kinetic_energy_and_motion": "O 100%; bends MnO₄ groups"}, {"frequency_cm-1": 380, "symmetry": "B3g", "allowed_in": "Raman", "gruneisen_parameter": 0.15, "slope_cm-1_per_GPa": 3.5, "kinetic_energy_and_motion": "O 100%; bends MnO₄ groups"}, {"frequency_cm-1": 380, "symmetry": "B2u", "allowed_in": "infrared", "gruneisen_parameter": 0.12, "slope_cm-1_per_GPa": 2.8, "kinetic_energy_and_motion": "O 100%; bends MnO₄ groups"}, {"frequency_cm-1": 382, "symmetry": "Au", "allowed_in": "neither Raman nor infrared", "gruneisen_parameter": 0.12, "slope_cm-1_per_GPa": 2.9, "kinetic_energy_and_motion": "O 100%; bends MnO₄ groups"}, {"frequency_cm-1": 419, "symmetry": "B2u", "allowed_in": "infrared", "gruneisen_parameter": -0.01, "slope_cm-1_per_GPa": -0.3, "kinetic_energy_and_motion": "O 77%, Mn 23%; bends MnO₄ groups"}, {"frequency_cm-1": 419, "symmetry": "Au", "allowed_in": "neither Raman nor infrared", "gruneisen_parameter": 0.0, "slope_cm-1_per_GPa": -0.1, "kinetic_energy_and_motion": "O 77%, Mn 23%; bends MnO₄ groups"}, {"frequency_cm-1": 420, "symmetry": "B1u", "allowed_in": "infrared", "gruneisen_parameter": 0.07, "slope_cm-1_per_GPa": 1.7, "kinetic_energy_and_motion": "O 79%, Mn 21%; bends MnO₄ groups"}, {"frequency_cm-1": 424, "symmetry": "B2g", "allowed_in": "Raman", "gruneisen_parameter": 0.08, "slope_cm-1_per_GPa": 2.0, "kinetic_energy_and_motion": "O 79%, Mn 21%; bends MnO₄ groups"}, {"frequency_cm-1": 426, "symmetry": "B3u", "allowed_in": "infrared", "gruneisen_parameter": 0.09, "slope_cm-1_per_GPa": 2.4, "kinetic_energy_and_motion": "O 78%, Mn 22%; bends MnO₄ groups"}, {"frequency_cm-1": 426, "symmetry": "B1g", "allowed_in": "Raman", "gruneisen_parameter": 0.04, "slope_cm-1_per_GPa": 1.1, "kinetic_energy_and_motion": "O 78%, Mn 22%; bends MnO₄ groups"}, {"frequency_cm-1": 427, "symmetry": "Ag", "allowed_in": "Raman", "gruneisen_parameter": 0.1, "slope_cm-1_per_GPa": 2.6, "kinetic_energy_and_motion": "O 79%, Mn 21%; bends MnO₄ groups"}, {"frequency_cm-1": 427, "symmetry": "B3g", "allowed_in": "Raman", "gruneisen_parameter": 0.05, "slope_cm-1_per_GPa": 1.2, "kinetic_energy_and_motion": "O 78%, Mn 22%; bends MnO₄ groups"}, {"frequency_cm-1": 432, "symmetry": "B1u", "allowed_in": "infrared", "gruneisen_parameter": 0.12, "slope_cm-1_per_GPa": 3.3, "kinetic_energy_and_motion": "O 79%, Mn 21%; bends MnO₄ groups"}, {"frequency_cm-1": 434, "symmetry": "B3u", "allowed_in": "infrared", "gruneisen_parameter": 0.12, "slope_cm-1_per_GPa": 3.1, "kinetic_energy_and_motion": "O 78%, Mn 22%; bends MnO₄ groups"}, {"frequency_cm-1": 434, "symmetry": "Ag", "allowed_in": "Raman", "gruneisen_parameter": 0.14, "slope_cm-1_per_GPa": 3.7, "kinetic_energy_and_motion": "O 79%, Mn 21%; bends MnO₄ groups"}, {"frequency_cm-1": 435, "symmetry": "B2g", "allowed_in": "Raman", "gruneisen_parameter": 0.14, "slope_cm-1_per_GPa": 3.6, "kinetic_energy_and_motion": "O 80%, Mn 20%; bends MnO₄ groups"}, {"frequency_cm-1": 936, "symmetry": "B3u", "allowed_in": "infrared", "gruneisen_parameter": 0.07, "slope_cm-1_per_GPa": 3.9, "kinetic_energy_and_motion": "O 100%; stretches Mn–O symmetrically"}, {"frequency_cm-1": 936, "symmetry": "Ag", "allowed_in": "Raman", "gruneisen_parameter": 0.07, "slope_cm-1_per_GPa": 3.8, "kinetic_energy_and_motion": "O 100%; stretches Mn–O symmetrically"}, {"frequency_cm-1": 936, "symmetry": "B1u", "allowed_in": "infrared", "gruneisen_parameter": 0.07, "slope_cm-1_per_GPa": 4.1, "kinetic_energy_and_motion": "O 100%; stretches Mn–O symmetrically"}, {"frequency_cm-1": 937, "symmetry": "B2g", "allowed_in": "Raman", "gruneisen_parameter": 0.07, "slope_cm-1_per_GPa": 4.0, "kinetic_energy_and_motion": "O 100%; stretches Mn–O symmetrically"}, {"frequency_cm-1": 965, "symmetry": "Au", "allowed_in": "neither Raman nor infrared", "gruneisen_parameter": 0.06, "slope_cm-1_per_GPa": 3.8, "kinetic_energy_and_motion": "O 68%, Mn 32%; stretches Mn–O antisymmetrically"}, {"frequency_cm-1": 965, "symmetry": "B2u", "allowed_in": "infrared", "gruneisen_parameter": 0.07, "slope_cm-1_per_GPa": 4.0, "kinetic_energy_and_motion": "O 68%, Mn 32%; stretches Mn–O antisymmetrically"}, {"frequency_cm-1": 973, "symmetry": "Ag", "allowed_in": "Raman", "gruneisen_parameter": 0.02, "slope_cm-1_per_GPa": 1.4, "kinetic_energy_and_motion": "O 68%, Mn 32%; stretches Mn–O antisymmetrically"}, {"frequency_cm-1": 974, "symmetry": "B1g", "allowed_in": "Raman", "gruneisen_parameter": 0.08, "slope_cm-1_per_GPa": 4.6, "kinetic_energy_and_motion": "O 68%, Mn 32%; stretches Mn–O antisymmetrically"}, {"frequency_cm-1": 975, "symmetry": "B3u", "allowed_in": "infrared", "gruneisen_parameter": 0.04, "slope_cm-1_per_GPa": 2.2, "kinetic_energy_and_motion": "O 68%, Mn 32%; stretches Mn–O antisymmetrically"}, {"frequency_cm-1": 976, "symmetry": "B3g", "allowed_in": "Raman", "gruneisen_parameter": 0.08, "slope_cm-1_per_GPa": 4.8, "kinetic_energy_and_motion": "O 68%, Mn 32%; stretches Mn–O antisymmetrically"}, {"frequency_cm-1": 979, "symmetry": "B1u", "allowed_in": "infrared", "gruneisen_parameter": 0.06, "slope_cm-1_per_GPa": 3.7, "kinetic_energy_and_motion": "O 69%, Mn 31%; stretches Mn–O antisymmetrically"}, {"frequency_cm-1": 988, "symmetry": "B2g", "allowed_in": "Raman", "gruneisen_parameter": 0.04, "slope_cm-1_per_GPa": 2.5, "kinetic_energy_and_motion": "O 67%, Mn 33%; stretches Mn–O antisymmetrically"}, {"frequency_cm-1": 992, "symmetry": "Ag", "allowed_in": "Raman", "gruneisen_parameter": 0.09, "slope_cm-1_per_GPa": 5.2, "kinetic_energy_and_motion": "O 68%, Mn 32%; stretches Mn–O antisymmetrically"}, {"frequency_cm-1": 994, "symmetry": "B3u", "allowed_in": "infrared", "gruneisen_parameter": 0.04, "slope_cm-1_per_GPa": 2.2, "kinetic_energy_and_motion": "O 68%, Mn 32%; stretches Mn–O antisymmetrically"}, {"frequency_cm-1": 1002, "symmetry": "B2g", "allowed_in": "Raman", "gruneisen_parameter": 0.06, "slope_cm-1_per_GPa": 3.9, "kinetic_energy_and_motion": "O 68%, Mn 32%; stretches Mn–O antisymmetrically"}, {"frequency_cm-1": 1018, "symmetry": "B1u", "allowed_in": "infrared", "gruneisen_parameter": 0.05, "slope_cm-1_per_GPa": 2.9, "kinetic_energy_and_motion": "O 68%, Mn 32%; stretches Mn–O antisymmetrically"}], "bulk_modulus_GPa": 16, "percent_change_of_axes_for_1_percent_of_volume": {"a": 0.2, "b": 0.46, "c": 0.34}}, "structure": {"cell": {"a": 10.042, "b": 5.742, "c": 7.973}, "sites": [["Cs", "4c", 0.1954, 0.25, 0.1483], ["Mn", "4c", 0.04, 0.25, 0.7103], ["O", "4c", 0.126, 0.25, 0.5424], ["O", "4c", 0.3846, 0.25, 0.8312], ["O", "8d", 0.0751, 0.0238, 0.8184]], "relaxed_in": "r²SCAN", "starting_structure": "a measured one from the Crystallography Open Database"}, "ground_state": {"method": "r²SCAN", "program": "dft", "energy_above_hull_meV_per_atom": 0, "magnetic_order": "none"}, "notes_on_the_results": {"notes": ["A separate calculation of its harmonic spectrum, by frozen waves, found no imaginary mode at its own wavevectors."]}, "run_times": {"this_property": ["r²SCAN relaxation in a fixed cell, 8 runs (24 atoms, 90 k-points): from 9 s (2 steps) to 31 s (6 steps) on 16 vCPUs (AMD EPYC), summing to 2.9 min.", "r²SCAN DFPT Γ-point phonons with their ground state, 3 runs (24 atoms, 36 k-points): 30 to 87 s each on 16 vCPUs, summing to 3.3 min.", "Together these used 99 vCPU-minutes."]}}